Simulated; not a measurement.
{"formula": "BaRh3In2", "space_group": "P6/mmm", "property": "optical response and colour of a metal", "method": {"name": "r²SCAN", "program": "dft", "known_error": "In our tests on 21 metals, its reflectance near 633 nm missed the measured one by 4 percentage points in the median, but by 19 to 28 in copper, TiN and AuAl₂, and in an earlier test by 38 in VN."}, "notes": ["The spectrum is that of independent particles, without local fields or spin–orbit coupling. The free electrons' damping isn't calculated, but taken as 0.1 eV. The transitions between bands are smeared by 0.1 eV, and their lifetimes, which would smooth peaks and dips, are left out.", "A reflectance is a flat surface's at normal incidence, and the colour is that of its mirror reflection in daylight. They and ε are means over polarisations. The film is free-standing and has that mean ε, and the sunlight is AM1.5G. The sphere is far smaller than the wavelength, and a value for a range is a mean over photon energy. The dip is the lowest clear local minimum from 390 to 750 nm, and its place is only rough.", "The lowest plasmon is taken as the first energy at which ε₁ rises through zero with an ε₂ under 2, or under 5 if that zero is sharp. The strongest peak of energy loss can lie far higher. Over 8 eV ε₁ often grazes zero, so the plasmon can be many eV wide, and another zero could have counted. Its energy hasn't been tested against measurement."], "structure": {"cell": {"a": 5.941, "c": 4.124}, "sites": [["Ba", "1a", 0, 0, 0], ["Rh", "3g", 0.5, 0, 0.5], ["In", "2c", "1/3", "2/3", 0]], "relaxed_in": "r²SCAN", "starting_structure": "a calculated one from the Alexandria database"}, "values": {"unscreened_plasma_energy_of_free_electrons_eV": 4.78, "least_unscreened_plasma_energy_over_polarisations_eV": 3.26, "polarisation_of_plasmon_and_onset": "along c", "lowest_plasmon_eV": 10.31, "interband_onset_eV": null, "reflectance_percent": {"450 nm": 44, "550 nm": 59, "633 nm": 55, "650 nm": 55}, "permittivity_at_633_nm": {"ε1": -3.6, "ε2": 13}, "dip_in_reflectance": {"wavelength_nm": 700, "reflectance_percent": 53}, "interband_ε2": {"0.5 eV": 21, "0.75 eV": 47, "1 eV": 39, "1.25 eV": 23, "1.5 eV": 14, "2 eV": 13, "3 eV": 6.7, "5 eV": 4.7}, "plasmonic_quality_−ε1/ε2_at_633_nm": 0.28, "colour_CIELAB": {"L*": 80, "a*": -6, "b*": 12, "C*": 13}, "sunlight_absorbed_by_an_opaque_piece_percent": 40, "daylight_through_a_10_nm_film_percent": 34, "width_of_hyperbolic_range_eV": 0.0, "absorption_of_a_small_sphere_in_water_um2_per_um3": {"400 to 700 nm": 25, "700 to 1350 nm": 6.9}, "mean_interband_ε2_from_800_to_2500_nm": 31}, "ground_state": {"method": "r²SCAN", "program": "dft", "energy_above_hull_meV_per_atom": 10, "magnetic_order": "none"}, "notes_on_the_results": {"notes": ["The free electrons' plasma energy is 4.78 eV (3.3 across c and 6.9 along c). The plasmon is given for light polarised along c, where the crystal conducts best. That polarisation's ε₁ first rises through zero at 6.90 eV, but with an ε₂ of 2.5 that is too damped to count as a plasmon. With such a loss a zero counts only if its width is under a fifth of its energy, and this one's width is 3.43 eV. The lowest zero that is sharp, or has little loss, is the plasmon at 10.31 eV.", "Up to 8 eV, the mean ε₂ of the transitions between bands has local peaks of 54 at 0.8 eV, 8.5 at 3.6 eV and 5.6 at 5.9 eV. For light polarised along c, the ε₂ of the transitions between bands is already over 1 at 0.3 eV, the lowest energy that is looked at, so no onset is given. A clear window, in which it stays under 1 just above the plasmon, is looked for only where the plasmon lies under 5 eV.", "At 633 nm, by axis, ε is 3.3 + 14i across c and −18 + 12i along c. Depending on the polarisation, it reflects 44% across c and 78% along c, a contrast of 34 points.", "Between 0.5 and 5 eV, a small sphere of it in water absorbs with its most prominent peak at 2.79 eV, where its cross-section for each volume is 40 μm² per μm³ and ε is −3.9 + 5.8i for the polarisation that absorbs most. By 5 eV that cross-section has risen further, to 72. The sphere's plasmon needs ε₁ near −3.5 and a small ε₂.", "From 4.56 eV to 6.42 eV, ε₁ is negative for one polarisation and positive for another, and that is the widest of several such stretches. But to count as hyperbolic it has to be larger in size than ε₂ in both, and no such range is 0.05 eV wide. Within that stretch it comes nearest at 5.72 eV, where ε is 3.0 + 5.8i across c and −1.8 + 3.9i along c."]}, "run_times": {"this_property": ["r²SCAN single point with independent-particle optics (6 atoms, 704 k-points, 102 bands, k·p interpolation between the k-points): 65 s on 4 vCPUs (AMD EPYC)."]}}